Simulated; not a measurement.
{"formula": "SrGe(PO4)2", "space_group": "C2/m", "property": "vacancy", "of": {"defect": "Sr vacancy", "charge": 0}, "method": {"name": "r²SCAN supercell, relaxed in a fixed cell", "program": "dft", "known_error": "In 25 pure metals the vacancy's energy was 0.3 eV from the measured one on average and up to 1.1 eV off, and five vacancies other than O's in compounds with a gap were 0.2 to 1.1 eV too low; no alloy or metallic compound was checked, and of magnetic compounds only two oxides, whose O vacancies were 0.3 and 0.9 eV too high."}, "notes": ["It is in a supercell of 96 atoms that repeats every 10.3 Å.", "In the compound the chemical potential of Sr is at most its element's, and wherever it is lower, the vacancy costs less by as much.", "Only the neutral defect was calculated, though in a crystal with a gap a charged one may cost less.", "The remaining notes are on the crystal's structure and ground state.", "A measured crystal that otherwise matches it is reported with a distortion to a lower symmetry, which the calculated one lacks.", "The gap in r²SCAN is typically 20 to 30% too narrow, by our tests."], "caution": "Some of these results are doubtful; see the notes after them.", "values": {"formation_energy_with_its_atom_put_in_its_element_eV": 12.0, "the_same_with_no_atom_moved_eV": 12.73, "element_as": "fcc Sr (space group Fm-3m, ferromagnetic in r²SCAN, unlike the real metal; the moments lower that metal by about 8 meV per Sr atom)", "change_of_net_moment_muB": 0.0}, "structure": {"cell": {"a": 7.851, "b": 5.091, "c": 7.35, "beta": 94.3}, "sites": [["Sr", "2a", 0, 0, 0], ["Ge", "2c", 0, 0, 0.5], ["P", "4i", 0.368, 0, 0.7067], ["O", "4i", 0.2318, 0, 0.5476], ["O", "4i", 0.3088, 0, 0.8971], ["O", "8j", 0.0183, 0.252, 0.3131]], "relaxed_in": "r²SCAN", "starting_structure": "a calculated one from the Materials Project"}, "ground_state": {"method": "r²SCAN", "program": "dft", "energy_above_hull_meV_per_atom": 0, "magnetic_order": "none"}, "notes_on_the_results": {"notes": ["Relaxing moves the nearest atoms: 10 O by between 0.03 Å inwards and 0.21 Å outwards.", "The crystal's gap in r²SCAN is 5.26 eV, and the vacancy leaves 2.0 holes in the valence band or near it. Electrons or holes crowd the band of so small a cell, and an estimate of that, 0.17 eV, has been taken off the energy. Even so, the vacancy's energy can lie 0.5 eV from a lone one's.", "Many real oxides, nitrides and halides trap a hole on one or two anions beside a cation's vacancy, and a functional without exact exchange tends to spread it. So such a vacancy's empty levels may lie much deeper in the gap, and nothing here shows that it is a shallow acceptor.", "A learned potential (PET-OMat) gave DFT its first guess, and found no other low minimum by pushing the atoms around this vacancy. Four further starting structures for DFT had a new bond between two of the vacancy's anions. Those gave no clearly lower form. Also relaxed: the same site from a starting structure with bonded anions, 1.63 eV higher (its largest move is O's 1.38 Å and its shortest new contact is O–O at 1.61 Å)."]}, "run_times": {"this_property": ["The learned potential PET-OMat, relaxations of a supercell with a vacancy (95 atoms, 1 defect position): 89 s on 16 vCPUs (Intel Xeon).", "r²SCAN relaxation in a fixed cell, 8 runs (6 k-points): from 32 s (96 atoms, 6 steps) to 2.0 min (95 atoms, 11 steps) on 16 vCPUs (Intel Xeon), summing to 11 min.", "r²SCAN single point, 12 runs (95 atoms): from 20 s (6 k-points) to 4.0 min (6 k-points, spin-polarised) on 16 vCPUs, summing to 15 min.", "r²SCAN single point, 2 runs (12 atoms): 9 s (48 k-points) and 15 s (128 k-points) on 4 vCPUs (Intel Xeon).", "Together these used 7.4 vCPU-hours.", "Its runs, timed or not, include those on the perfect crystal, but not any shared ones behind its element's energy."]}}